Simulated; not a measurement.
{"formula": "BiOSe", "space_group": "I4/mmm", "property": "surface energy and band edges", "of": {"face": "(1 0 3)", "termination": "OSe, with 2 Bi at 0.75 Å beneath it as cut"}, "method": {"name": "r²SCAN on a slab, with HSE06 for the band edges that are marked so", "program": "dft", "known_error": "In our tests on ten faces, ionisation energies were on average 0.4 eV off in HSE06 and 0.8 in r²SCAN, and up to 1.1 and 1.7 too low (MgO), and seven faces' affinities 0.3 and 0.4 eV off on average, and up to 0.9 and 1.2; the surface energy is untested."}, "notes": ["The band edges are the crystal's own, and leave out the face's states in the gap.", "The cut breaks 10.2 Bi–Se (3.18 Å) and 5.1 Bi–O (2.36 Å) bonds per nm², for the two new faces together.", "The slab is bare and stoichiometric. A learned potential (PET-OMat) chose its cut and starting positions, from which r²SCAN relaxed it, with its middle held. A reconstruction may have been missed.", "The remaining notes are on the crystal's structure and ground state.", "With spin–orbit coupling a gap in r²SCAN is usually too narrow, so it needn't be nearer the real one than the gap without."], "caution": "The crystal's structure or ground state is in some doubt; see the notes after the results.", "values": {"surface_energy_J_per_m2": 0.45, "ionisation_energy_eV": 4.97, "electron_affinity_eV": 4.33, "ionisation_energy_hse06_eV": 5.24, "electron_affinity_hse06_eV": 4.2, "gap_at_face_eV": 0.43, "filled_surface_states_above_valence_top_eV": 0.21, "tensile_surface_stress_averaged_over_directions_N_per_m": 0.3, "outer_atoms_move_out_from_slab_middle_A": {"Se": 0.07, "O": -0.28}}, "structure": {"cell": {"a": 3.994, "c": 15.541}, "sites": [["Bi", "4e", 0, 0, 0.1694], ["O", "4d", 0, 0.5, 0.25], ["Se", "4e", 0, 0, 0.4245]], "relaxed_in": "r²SCAN", "starting_structure": "a calculated one from the Alexandria database", "slab": {"atoms": 42, "thickness_A": 22.1, "surface_cell": {"a": 3.99, "b": 10.01, "gamma": 101.5}}}, "ground_state": {"method": "r²SCAN", "program": "dft", "energy_above_hull_meV_per_atom": 39, "magnetic_order": "none"}, "notes_on_the_results": {"notes": ["The values leave out spin–orbit coupling, which takes the crystal's gap from 0.64 to 0.51 eV, and can move both band edges.", "Another cut of this face gives 0.52 J/m².", "The remaining notes are on the crystal's structure and ground state.", "Spin–orbit coupling narrows the gap in r²SCAN little, if at all. In our tests on such compounds of Pb, Bi or Po, that gap was typically 20 to 30% narrower than HSE06's, which may itself be too wide."]}, "run_times": {"this_property": ["The learned potential PET-OMat, first guess at the structure, which DFT may not use (6 atoms): 8 s on 4 vCPUs (AMD EPYC).", "The learned potential PET-OMat, screening and relaxations of candidate slabs, 3 runs (at most 128 atoms): from 29 s (1 face) to 3.6 min (12 faces) on 16 vCPUs (Intel Xeon), summing to 4.8 min.", "r²SCAN relaxation in a fixed cell, 9 runs (cell with vacuum): from 23 s (30 atoms, 12 k-points, 7 steps) to 2.5 min (42 atoms, 40 k-points, 9 steps) on 16 vCPUs (AMD EPYC), summing to 8.9 min.", "r²SCAN single point, 8 runs (cell with vacuum): from 15 s (30 atoms, 20 k-points) to 91 s (42 atoms, 84 k-points) on 16 vCPUs (AMD EPYC), summing to 5.8 min.", "r²SCAN single point, 8 runs: from 14 s (6 atoms, 264 k-points) to 84 s (6 atoms, 1,764 k-points) on 4 vCPUs (AMD EPYC), summing to 4.6 min.", "r²SCAN single point with band energies, 3 runs (cell with vacuum): from 56 s (42 atoms, 24 k-points, bands at 24 k-points) to 62 s (36 atoms, 32 k-points, bands at 32 k-points) on 16 vCPUs (AMD EPYC), summing to 3.0 min.", "r²SCAN single point with band energies, 2 runs (6 atoms, bands at 1 k-point): 7 s (147 k-points) and 7 s (144 k-points) on 4 vCPUs (AMD EPYC).", "HSE06 single point with band energies (6 atoms, 147 k-points, bands at 5 k-points): 20 s on 16 vCPUs (AMD EPYC).", "HSE06 single point, 4 runs (cell with vacuum): from 6.5 min (24 atoms, 10 k-points) to 35 min (30 atoms, 12 k-points) on 16 vCPUs (AMD EPYC), summing to 72 min.", "Together these used 26 vCPU-hours.", "These runs were for 4 cuts of its faces together."]}}